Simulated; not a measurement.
{"formula": "AgHIBr", "space_group": "R3m", "property": "relaxed structure and formation energy", "method": {"name": "r²SCAN+rVV10", "program": "dft", "known_error": "On layered crystals in our tests, it missed measured formation enthalpies by 0.08 eV per atom and volumes by 1.9% on average. Its competing phases and elements may have used any of our builds. Put on one zero, their energies agreed within 0.13 meV per atom in nine of ten, but about one magnetic run in fifty ended in another state."}, "notes": ["The values with spin–orbit coupling rest on a further run, with no atom moved. All the others leave it out.", "The hull is built from a list of measured and predicted phases of these elements, in the same method. Most of those were relaxed by a learned potential and then loosely by DFT, which in a few left the potential's cell as it was.", "In our tests the cohesive energies of 22 transition metals missed by 0.4 eV per atom on average, and a compound carries its elements' errors in proportion.", "The formation energy leaves out zero-point energy, which matters with so much hydrogen.", "Our list of phases has no other structure of this formula, so none was compared.", "r²SCAN+rVV10 puts Cu's and Ag's filled d levels too high, so such a compound's gap is typically 1 to 2 eV too narrow, and can close.", "With spin–orbit coupling a gap in r²SCAN+rVV10 is usually too narrow, so it needn't be nearer the real one than the gap without."], "caution": "Some of these results are doubtful; see the notes after them.", "values": {"formation_energy_eV_per_atom": -0.181, "energy_above_hull_meV_per_atom": 86, "cohesive_energy_eV_per_atom": 2.29, "band_gap_eV": 2.31, "gap_is_direct": true, "least_direct_gap_eV": 2.31, "density_g_per_cm3": 4.39, "volume_Å3_per_atom": 29.85, "magnetic_order": "none", "formation_energy_with_spin_orbit_eV_per_atom": -0.172, "band_gap_with_spin_orbit_eV": 2.1, "least_direct_gap_with_spin_orbit_eV": 2.1, "dimensions_of_bonding": 2, "is_polar": true, "nearest_neighbours_Å": {"H–Br": 1.49, "H–I": 2.32, "Ag–I": 2.83}, "neighbours": {"Ag": "3 I at 2.83 Å and 3 Br at 3.21 Å [AgI₃Br₃ octahedron, uneven bonds, angles 83 to 105°]", "H": "1 Br at 1.49 Å, facing 1 I at 2.32 Å (Br–H···I 180°)", "I": "1 H at 2.32 Å (bonded to another atom) and 3 Ag at 2.83 Å", "Br": "1 H at 1.49 Å and 3 Ag at 3.21 Å"}, "lowest_mixture_of_other_formulas": [{"formula": "AgI", "space_group": "P6_3mc", "share_of_atoms": 0.5, "formation_energy_eV_per_atom": -0.269, "structure_is_from": "the Materials Project"}, {"formula": "HBr", "space_group": "Cmc2_1", "share_of_atoms": 0.5, "formation_energy_eV_per_atom": -0.264, "structure_is_from": "the Materials Project"}], "energy_above_that_mixture_meV_per_atom": 86}, "structure": {"cell": {"a": 4.482, "c": 20.592}, "sites": [["Ag", "3a", 0, 0, 0], ["H", "3a", 0, 0, 0.5019], ["I", "3a", 0, 0, 0.3894], ["Br", "3a", 0, 0, 0.5741]], "relaxed_in": "r²SCAN+rVV10", "before_relaxation": {"source": "a calculated one from the Alexandria database", "space_group": "R3m", "cell": {"a": 4.77, "c": 22.113}, "sites": [["Ag", "3a", 0, 0, 0], ["H", "3a", 0, 0, 0.4745], ["I", "3a", 0, 0, 0.3559], ["Br", "3a", 0, 0, 0.5404]]}}, "notes_on_the_results": {"notes": ["DFT reaches this structure both by itself and after a learned potential has taken the relaxation's first steps. No distortion of lower symmetry was looked for, except any that an order of spins or orbitals brings, so the crystal may be unstable against one.", "The crystal's relaxation moved far from the starting structure.", "Through its 3 I and 3 Br, Ag shares edges with 6 Ag.", "The strongest bonds, judged by their lengths, form layers, and the shortest contact between those is H–I at 2.32 Å. Between atoms other than H it is I–Br at 3.80 Å.", "The formation energy is relative to fcc Ag, H₂ molecules, solid I₂ and solid Br₂.", "No moments survive from a start with parallel spins.", "The band gap is direct, at Γ."]}, "run_times": {"relaxation_and_ground_state": ["The learned potential PET-MAD, first guess at the structure, which DFT may not use (4 atoms): 11 s on 4 vCPUs (AMD EPYC).", "r²SCAN+rVV10 single point, 3 runs (4 atoms): from 6 s (49 k-points) to 12 s (108 k-points, spin-polarised) on 4 vCPUs (Intel Xeon), summing to 29 s.", "r²SCAN+rVV10 relaxation, 4 runs (4 atoms): from 7 s (49 k-points, 2 steps) to 20 s (108 k-points, 9 steps) on 4 vCPUs (Intel Xeon), summing to 54 s.", "r²SCAN+rVV10 single point with band energies, 2 runs (4 atoms, 108 k-points): 6 s (bands at 3 k-points) and 12 s (bands at 68 k-points) on 4 vCPUs (Intel Xeon).", "r²SCAN+rVV10+SOC single point with band energies (4 atoms, 49 k-points, bands at 8 k-points): 11 s on 4 vCPUs (Intel Xeon).", "r²SCAN+rVV10+SOC single point with band energies (4 atoms, 49 k-points, with a search for the band edges over many further k-points): 10 s on 16 vCPUs (Intel Xeon).", "Together these used 11 vCPU-minutes."]}}